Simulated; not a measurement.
{"step": "CH3C* → CH2C* + H*", "face": "Pt(111)", "about": "Part of a network of reactions for the thermal atomic layer deposition of Pt on itself. The slab was cut from the crystal at rev-vdW-DF2's lattice (a = 3.954 Å), and is 6.8 Å thick, with its lowest 50% of atoms held. In rev-vdW-DF2's tests of this slab with Cl, CO and an adatom, a finer k-mesh than the energies' moved an energy of adsorption by up to 0.02 eV (1.5%), a wider cell (where the site was the same) by 0.03 eV (1.7%), and more held layers by 0.04 eV (2.7%), where the percentages are of those energies' mean size.", "method": "Plane-wave PAW DFT in our DFT code. rev-vdW-DF2 made the structures and vibrations, from starts that learned potentials proposed, and r²SCAN+rVV10, optB88-vdW and RPBE are single points on those structures. optB88-vdW is close kin to rev-vdW-DF2, so their agreement shows little, and RPBE has no dispersion, so it binds large fragments too weakly. A star marks what is adsorbed. Each fragment is alone in its cell on a clean face, where a film that grows is crowded and rough. Energies are electronic, with no zero-point energy unless they say so. The slab is Pt76, with its lowest 38 atoms held, in a cell of 1.29 nm² by 22.5 Å, with a dipole correction. Its k-mesh is 2×2 shifted for structures and 3×3 shifted for energies, which are extrapolated from a Gaussian smearing of 0.2 eV. Each energy had a search for lower electronic states. rev-vdW-DF2's also tested for a magnet, and the other methods have spin only where it found one. Wavenumbers are with the slab held still, so by the reduced mass the stretch of a bond to one of its atoms is too low, by up to about half where that atom is much the lighter. Reactants and products are each at their lowest found, and apart, from runs that aren't among those timed here. Atoms count as bonded within 1.22 times the sum of their covalent radii plus 0.1 Å, and hollows of different stacking aren't told apart.", "search": "The learned potential PET-MAD began 18 scans and 40 guesses with the bonds half made, and refined the lowest, which it also tried at 24 other places. Another learned potential climbed from 32 copies of the lowest tops. DFT tried 2 of the lowest paths, and a lower one may exist. Moves between sites and conformers are taken to be faster than the step. One calculator jumped between all these structures, which is the likely cause of any warning on its trajectory's energy.", "known_errors": ["Against 15 barriers of small molecules on Ru, Rh, Ir and NiAl, derived from measurements (three are those of functionals that match molecular beams, one of them RPBE), the mean absolute error was 0.41 eV (46% of the mean size) in rev-vdW-DF2, 0.50 (55%) in r²SCAN+rVV10, 0.35 (39%) in optB88-vdW and 0.16 (18%) in RPBE. On average rev-vdW-DF2 put the 7 from the gas 0.56 eV (77%) too low, the 5 splittings on the surface 0.29 eV (31%) too low and the 3 recombinations 0.28 eV (22%) too high. In rev-vdW-DF2, 29 differences between them of over 0.2 eV (0.87 on average) were 58% off, and 86% had the right sign. So rev-vdW-DF2 missed our pass mark (0.2 eV and 25%, with differences under 50% off and 85% right in sign). RPBE met it. Trends between faces are barely tested. No measured case had a halogen, a precursor or a large ligand, or was on Mo or a silicide.", "A random 162 steps were searched again on PET-MAD alone, about three times as hard and from another seed. In rev-vdW-DF2 its top was over 0.1 eV lower (about 14% of a typical barrier) in 24, and that much higher in 11. Only 10 of the lower ones were converged saddles that lead to the products, and those were at most 0.5 eV lower.", "As a test of the program alone, VASP made r²SCAN+rVV10 single points on the same structures for 1099 steps of smaller fragments without spin. Its barriers differed from our DFT code's by a mean 0.004 eV (0.6% of their mean size), and by at most 0.03."], "outcome": "The top is a saddle that was converged on DFT's forces, with a negative curvature along its mode. DFT relaxations from its two sides gave the structures before and after it. Those could stop at 0.05 eV/Å, so either may be a shelf and no true minimum.", "top_above_the_reactants_eV": {"rev-vdW-DF2": 1.11, "r²SCAN+rVV10": 1.0, "optB88-vdW": 1.22, "RPBE": 1.35, "range": "0.35 eV, 30% of their mean size (0.22 eV without RPBE)"}, "reaction_energy_eV": {"rev-vdW-DF2": 0.35, "r²SCAN+rVV10": 0.18, "optB88-vdW": 0.46, "RPBE": 0.59, "range": "0.41 eV, 104% of their mean size (0.28 eV without RPBE)", "signs": "agree"}, "rates": {"about": "By transition-state theory, at kT/h over the highest in free energy of the top and the two sides, with no tunnelling, diffusion or count of equivalent paths. Where two fragments meet, a constant is per site, and is to be multiplied by both coverages. The adsorbate's atoms vibrate harmonically on a rigid slab, with imaginary modes and those under 50 cm⁻¹ raised to that, which understates the entropy of what is loosely bound.", "°C": [200, 300, 400], "forward": {"rev-vdW-DF2_zero_point_change_to_the_top_eV": -0.13, "rev-vdW-DF2_prefactor_over_the_top_at_300_°C_per_s": "3.7e+12", "log10_rate_constant_per_s": {"rev-vdW-DF2": [2.1, 3.9, 5.3], "r²SCAN+rVV10": [3.2, 4.9, 6.1], "optB88-vdW": [0.9, 3.0, 4.5], "RPBE": [-0.5, 1.8, 3.5], "range": [3.7, 3.1, 2.6], "range_without_RPBE": [2.3, 1.9, 1.6]}}, "backward": {"rev-vdW-DF2_zero_point_change_to_the_top_eV": 0.02, "rev-vdW-DF2_prefactor_over_the_top_at_300_°C_per_s": "1.2e+13", "log10_rate_constant_per_s": {"rev-vdW-DF2": [4.7, 6.2, 7.3], "r²SCAN+rVV10": [4.1, 5.7, 6.8], "optB88-vdW": [4.8, 6.3, 7.3], "RPBE": [4.8, 6.3, 7.3], "range": [0.7, 0.6, 0.5], "range_without_RPBE": [0.7, 0.6, 0.5]}}}, "in_rev-vdW-DF2": {"apart": {"CH3C*": "C to 3 Pt", "CH2C*": "C to 3 Pt; C to 1 Pt", "H*": "H to 3 Pt"}, "along_the_path": {"before": {"eV_against_the_top_on_the_structures_mesh": -1.05, "parting_C2–H3_Å": 1.1, "bonded": "C to 3 Pt"}, "top": {"eV_against_the_top_on_the_structures_mesh": 0.0, "parting_C2–H3_Å": 1.64, "bonded": "C to 3 Pt; C to 1 Pt; H to 1 Pt"}, "after": {"eV_against_the_top_on_the_structures_mesh": -0.71, "parting_C2–H3_Å": 4.11, "bonded": "C to 3 Pt; C to 1 Pt; H to 3 Pt"}}, "at_the_top": {"bonds_to_the_slab_Å": {"C1–Pt(s)": [1.96, 1.96, 2.15], "C2–Pt(s)": [2.31], "H3–Pt(s)": [1.62]}, "own_bonds_Å": {"C1–C2": 1.43, "C2–H4": 1.09, "C2–H5": 1.09}, "bader_charge_e": -0.0, "bader_charges_e": {"C1": -0.22, "C2": -0.04, "H3": 0.07, "H4": 0.09, "H5": 0.09}, "work_function_eV": {"clean": 5.95, "with_it": 5.34}, "d_band_centre_of_the_bonded_atoms_when_clean_eV": -2.18, "largest_move_of_a_slab_atom_Å": 0.31, "wavenumbers_cm-1": "742i 204 265 298 414 430 545 835 1010 1028 1223 1398 1965 3003 3094", "structure_Å": "C1 0.00 0.00 1.13; C2 -0.53 0.71 2.25; H3 -1.45 1.95 1.73; H4 0.14 1.36 2.82; H5 -1.35 0.25 2.81; Pt(s) -0.72 -1.50 0.10; Pt(s) -1.15 1.56 0.19; Pt(s) 1.65 0.26 0.10"}}, "run_times": ["a search for a fragment's poses with the learned potential PET-MAD (81 atoms): 361 s on 16 vCPUs (Intel Xeon).", "a search for a step's saddles with the learned potential PET-MAD (81 atoms): 567 s on 16 vCPUs (AMD EPYC).", "rev-vdW-DF2 search for a saddle and its ends in our DFT code, with the learned potential PET-MAD choosing the steps (81 atoms): 1,755 s on 16 vCPUs (Intel Xeon).", "rev-vdW-DF2 relaxation of a slab in our DFT code (76 atoms): 85 s on 16 vCPUs (Intel Xeon).", "rev-vdW-DF2 single point on a slab in our DFT code, with a search for lower electronic states, 3 runs (76 to 81 atoms): 46 to 686 s each on 16 vCPUs (AMD EPYC, Intel Xeon).", "r²SCAN+rVV10 single point on a slab in our DFT code, with a search for lower electronic states, 2 runs (76 to 81 atoms): 208 to 489 s each on 16 vCPUs (AMD EPYC, Intel Xeon).", "optB88-vdW single point on a slab in our DFT code, with a search for lower electronic states, 2 runs (76 to 81 atoms): 71 to 233 s each on 16 vCPUs (AMD EPYC, Intel Xeon).", "RPBE single point on a slab in our DFT code, with a search for lower electronic states, 2 runs (76 to 81 atoms): 48 to 78 s each on 16 vCPUs (AMD EPYC).", "searches for saddles and their ends with a learned potential, and not DFT (81 atoms): 19 s on one shared H100.", "rev-vdW-DF2 force constants of an adsorbate by finite differences in our DFT code (81 atoms): 1,724 s on 16 vCPUs (Intel Xeon)."]}